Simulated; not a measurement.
{"formula": "V2Fe3Zn2", "space_group": "Cmmm", "property": "magnetocrystalline anisotropy and orbital moments", "method": {"name": "r²SCAN with spin–orbit coupling, in the projected form, by second variation, summed by tetrahedra", "program": "dft", "known_error": "On 20 ferromagnetic metals in our tests, given their measured structures and orders, it had the measured easy direction for 16 and the anisotropy constant within a factor of two for 10, but another order can reverse its sign. r²SCAN has no unique form for spins that can tilt. On 60 random magnets with small cells, in the DFT code but with smearing, older PAW data and coarser k-meshes, the spin–orbit part in its multicollinear form, which we trust less, differed from the projected form's by a median of 21%, and had the other sign for 6. In the projected form, second variation came within 10% of self-consistent runs for 56 of the 58 of those that had both."}, "notes": ["The anisotropy is for 0 K, and includes the dipolar energy. We haven't tested the orbital moments against measurements.", "The remaining notes are on the crystal's structure and ground state.", "r²SCAN puts the magnetic metals Cr, Fe and Co too low in energy beside many of their compounds, so one that has been made can seem unstable, most of all where that element is among its competing phases.", "r²SCAN can give a metal moments that are too large, or that the real one lacks, and can choose the wrong order."], "values": {"anisotropy_constant_MJ_per_m3": 0.27, "anisotropy_energy_meV_per_magnetic_atom": 0.032, "easy_axis": "c", "hard_axis": "b", "direction_is_clear_of_the_k_point_error": true, "orbital_moments_μB": {"spins along c": {"V": -0.024, "Fe1": 0.057, "Fe2": 0.061}, "spins along a": {"V": -0.024, "Fe1": 0.056, "Fe2": 0.058}}}, "structure": {"cell": {"a": 2.961, "b": 21.174, "c": 2.953}, "sites": [["V", "4i", 0, 0.0694, 0], ["Fe", "2c", 0.5, 0, 0.5], ["Fe", "4j", 0, 0.3679, 0.5], ["Zn", "4i", 0, 0.2013, 0]], "relaxed_in": "r²SCAN", "starting_structure": "a calculated one from the Alexandria database"}, "ground_state": {"method": "r²SCAN", "program": "dft", "energy_above_hull_meV_per_atom": 149, "magnetic_order": "antiferromagnetic"}, "notes_on_the_results": {"notes": ["In the calculated order, spins are opposed in all of the Fe2–V pairs at 2.48 Å and in all of the Fe1–V pairs at 2.56 Å. An element's sites are numbered as they come in the structure. The real crystal's pattern can be another.", "Spin–orbit coupling is added to the collinear state by second variation. In r²SCAN the spin moments within atomic spheres are V ±1.34, Fe1 ±2.46, Fe2 ±2.35, Zn ±0.04 μB. The magnetic atoms are taken to be those of V, Fe1 and Fe2.", "The easiest direction is c. Spins along a cost 0.0317 meV per magnetic atom more, and along b, the hardest, 0.1171. The barrier between the first two is K = 0.275 MJ/m³, to within about 0.006 from the k-points and how they are summed.", "In meV per magnetic atom, the energy along a less that along c is made of +0.0313 from spin–orbit coupling in second variation with smearing, −0.0001 from removing the smearing and +0.0006 from the dipolar fields between the atoms (without a sample's shape). Half the change in each element's spin–orbit energy is V −0.0010, Fe +0.0338, Zn −0.0017. That splits what two elements cause together equally between them, and would add up to the first part if second order were exact.", "Orbital moments are means over a site's atoms, projected on orthogonalised (Löwdin) atomic orbitals, in second variation, and positive where parallel to the atom's spin.", "The dipolar part is summed over the spin density of the run without spin–orbit coupling. It leaves out each atom's field on itself, taking an atom to be all the points that lie nearest to it. With touching spheres as the atoms, it would be +0.0007 meV per magnetic atom, in place of +0.0006.", "In its projected form, r²SCAN sees the spin density only along the direction that is being tested, so a tilt of the spins away from that direction has no exchange field.", "The finest k-mesh has 1,568 points. The directions' energies are summed on it by tetrahedra, which have no smearing but converge more slowly with the k-mesh. The density, the spin and orbital moments and the elements' shares have a Gaussian smearing of 0.1 eV. The PAW data and the cutoff, of 561 eV, are the defaults of the DFT code."]}, "run_times": {"this_property": ["r²SCAN single point (14 atoms, 196 k-points, spin-polarised): 26 s on 8 vCPUs (Intel Xeon).", "NumPy and SciPy, dipolar sum over the spin density: 5 s on 8 vCPUs (Intel Xeon).", "r²SCAN single point with force-theorem magnetic anisotropy, continued from the converged state, 2 runs (14 atoms, 196 k-points, spin-polarised): 2.4 min and 13 min (1,568-point k-mesh for the non-self-consistent bands) on 8 vCPUs (Intel Xeon).", "Together these used 2.1 vCPU-hours."]}}